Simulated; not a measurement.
{"material": "amorphous Zn₅₅Sn₂₇In₁₂Ga₆ oxide", "family": "amorphous oxide semiconductors", "design": {"base": "Zn", "second": "In", "second_percent": 12, "third": "Sn", "third_percent": 27, "fourth": "Ga", "fourth_percent": 6}, "nominal_atomic_percent": {"Ga": 2.54, "In": 5.08, "O": 57.63, "Sn": 11.44, "Zn": 23.31}, "method": "One cell of this glass, which learned potentials quenched from the melt and DFT then relaxed. One cell's values scatter about the glass's. Springs kept the hot anions from pairing. So fast a quench leaves more disorder than a real glass has, and the composition may really crystallise or unmix. VASP then calculated the cells in r²SCAN+rVV10 at one k-point, without spin. A cell counts as relaxed if no force is over 0.15 eV/Å. A learned potential proposes how the ions follow a strain or a field, and directions in which it slides are pinned. That can leave one cell's modulus a fifth too high. The moduli are Voigt's averages, an upper bound. Neighbours are counted within 1.32 times the cation's usual distance to its three nearest anions, and their means are over the cations. The mean bond length averages each kind of bond's median. The formation energy is from the elements' crystals and molecules, whose runs had their own cutoff and k-meshes, with no correction. The electrons' responses are plain r²SCAN's. ε∞ is from our DFT code, by perturbation theory on a 3×3×3 mesh, with the cells as VASP had relaxed them. The ions' part of κ is VASP's, with Born charges from a finite field at one k-point. The spectrum is VASP's, of independent electrons on a 3×3×3 mesh, with the empty bands raised by HSE06's shift. Tauc's line is fitted where α is 30,000 to 200,000 per cm, and no gap is given where it ends well below the cells' lowest transitions. The index is at 633 nm, from our DFT code's ε∞, with that spectrum's dispersion.", "check_against_measurements": {"summary": "Against measurements on dense films and bulk glasses of oxides and oxynitrides, this method's mean error, and its root-mean-square error in a change, were: density 1% low and 5% (45 cases); Young's modulus 18% low and 21% (29 cases); index 1% high and 3% (34 cases); dielectric constant κ 3% low and 37% (76 cases); Tauc gap 13% low and 23% (31 cases, and 1 with no value). Over amorphous materials of all sorts, they were 1% high and 2% for 50 bond lengths, and 1% high and 13% for 53 coordination numbers. No formation energy or thermal conductivity was compared. Those cases had ε∞ from VASP's finite field at one k-point, so the index and κ with our DFT code's ε∞ haven't been compared with measurements.", "properties": {"density": {"bar": "met", "least_change_taken_as_resolved": "12%"}, "Young's modulus": {"bar": "missed, with an error in a change of 21% (23% among films), against a bar of 11% and 64% for predicting no change", "least_change_taken_as_resolved": "26%"}, "refractive index": {"bar": "missed, with an error in a change of 4.1% among films, against a bar of 3.5% and 19% for predicting no change", "least_change_taken_as_resolved": "7%"}, "dielectric constant κ": {"bar": "missed, with an error in a change of 37% (45% among films), against a bar of 15% and 90% for predicting no change", "least_change_taken_as_resolved": "57%"}, "mean bond length": {"bar": "missed, with an error in a change of 2.7% among films, against a bar of 2% and 22% for predicting no change", "least_change_taken_as_resolved": "4%"}, "mean coordination number": {"bar": "missed, with an error in a change of 13% (15% among films), against a bar of 10% and 69% for predicting no change", "least_change_taken_as_resolved": "17%"}}}, "atoms_in_the_cell": {"Ga": 3, "In": 5, "O": 57, "Sn": 11, "Zn": 23}, "density_g_per_cm3": 5.999, "youngs_modulus_gpa": 93.964, "mean_coordination": 4.738, "mean_bond_length_angstrom": 2.025, "formation_energy_ev_per_atom": -1.681, "static_dielectric_constant": 14.855, "refractive_index": 2.158, "bulk_modulus_gpa": 92.61, "shear_modulus_gpa": 35.301, "electronic_dielectric_constant": 4.283, "hse06_gap_between_levels_at_gamma_ev": 1.976, "failures": [], "structure_from_the_learned_potential": {"cubic_cell_side_angstrom": 10.803, "positions_angstrom": {"Ga": [[7.617, 9.136, 3.576], [3.902, 10.397, 4.176], [2.556, 2.728, 9.67]], "In": [[7.912, 3.474, 1.873], [6.238, 0.991, 3.143], [0.954, 5.58, 0.34], [8.359, 0.837, 0.173], [0.987, 10.679, 9.118]], "O": [[2.879, 9.611, 9.007], [8.409, 2.783, 6.753], [2.716, 6.323, 3.719], [10.119, 6.633, 7.91], [4.072, 3.74, 10.156], [6.669, 4.543, 0.42], [0.72, 6.981, 5.263], [5.619, 8.915, 7.982], [5.253, 0.658, 7.581], [6.975, 10.12, 10.349], [9.1, 5.014, 2.635], [0.426, 9.683, 4.086], [9.461, 2.68, 0.496], [1.998, 9.438, 0.829], [7.429, 7.522, 9.971], [1.64, 1.4, 10.671], [4.041, 2.947, 5.033], [7.353, 6.334, 7.248], [2.802, 5.618, 7.194], [6.708, 3.021, 3.679], [8.567, 5.075, 5.253], [6.824, 1.731, 1.338], [0.965, 4.119, 1.774], [9.71, 6.295, 0.237], [0.166, 4.268, 6.923], [3.382, 8.74, 3.776], [0.473, 9.625, 7.363], [4.278, 1.03, 10.448], [1.114, 1.419, 2.861], [5.477, 0.185, 4.93], [4.328, 4.254, 2.243], [1.31, 7.075, 9.64], [9.862, 0.182, 1.627], [3.877, 0.901, 2.788], [2.523, 2.151, 7.897], [1.104, 4.054, 9.66], [4.664, 8.986, 10.79], [0.361, 7.578, 2.093], [8.564, 7.543, 4.007], [5.607, 6.926, 1.673], [8.622, 4.344, 8.972], [10.075, 9.515, 9.987], [5.425, 3.708, 7.447], [8.216, 0.008, 4.067], [2.93, 6.366, 0.84], [8.159, 10.217, 7.325], [10.515, 1.489, 8.485], [4.626, 6.408, 9.559], [7.22, 1.827, 9.518], [6.132, 9.662, 2.527], [5.577, 5.975, 4.492], [10.65, 1.216, 5.601], [8.32, 8.542, 1.69], [2.698, 0.496, 5.274], [1.51, 3.84, 4.391], [6.614, 8.576, 5.199], [9.349, 2.527, 3.438]], "Sn": [[2.921, 8.045, 10.398], [9.113, 4.978, 7.164], [6.467, 8.553, 0.788], [9.281, 6.887, 2.195], [6.344, 10.096, 6.512], [2.563, 2.115, 4.042], [10.124, 0.644, 3.633], [4.822, 10.363, 9.235], [7.237, 6.614, 5.281], [1.487, 7.979, 3.731], [4.768, 5.341, 0.578]], "Zn": [[4.518, 7.13, 3.328], [5.675, 2.416, 10.553], [8.145, 3.107, 4.929], [0.076, 9.459, 1.089], [10.063, 3.11, 9.491], [10.612, 4.008, 3.459], [7.016, 3.005, 8.109], [4.265, 4.964, 8.188], [2.549, 4.753, 2.658], [6.115, 7.127, 8.521], [4.248, 2.254, 6.885], [3.017, 0.33, 1.017], [0.422, 2.229, 1.191], [1.078, 10.475, 5.829], [8.202, 9.319, 9.047], [10.178, 7.617, 9.592], [2.057, 5.425, 5.483], [5.182, 4.149, 4.052], [1.2, 5.465, 8.173], [7.973, 5.63, 10.243], [0.797, 2.469, 7.004], [0.192, 7.905, 6.781], [9.232, 0.999, 7.052]]}}, "structure_relaxed_by_dft": {"cubic_cell_side_angstrom": 10.763, "positions_angstrom": {"Ga": [[7.583, 9.111, 3.579], [3.906, 10.354, 4.155], [2.565, 2.699, 9.64]], "In": [[7.901, 3.447, 1.854], [6.21, 0.997, 3.113], [0.94, 5.572, 0.358], [8.363, 0.812, 0.133], [0.988, 10.639, 9.085]], "O": [[2.873, 9.583, 8.976], [8.392, 2.773, 6.728], [2.724, 6.287, 3.717], [10.061, 6.619, 7.884], [4.064, 3.757, 10.089], [6.635, 4.499, 0.408], [0.693, 6.934, 5.218], [5.59, 8.882, 7.963], [5.234, 0.665, 7.556], [6.915, 10.084, 10.298], [9.044, 5.004, 2.625], [0.427, 9.637, 4.063], [9.431, 2.675, 0.485], [1.996, 9.373, 0.85], [7.391, 7.493, 9.936], [1.621, 1.38, 10.64], [4.018, 2.949, 5.016], [7.322, 6.305, 7.223], [2.808, 5.671, 7.18], [6.685, 3.01, 3.648], [8.551, 5.05, 5.225], [6.83, 1.697, 1.312], [0.943, 4.113, 1.784], [9.663, 6.279, 0.23], [0.191, 4.266, 6.91], [3.375, 8.703, 3.752], [0.468, 9.581, 7.344], [4.242, 1.07, 10.403], [1.126, 1.393, 2.837], [5.471, 0.208, 4.916], [4.298, 4.191, 2.216], [1.301, 7.055, 9.603], [9.812, 0.174, 1.626], [3.876, 0.912, 2.772], [2.517, 2.127, 7.862], [1.121, 4.051, 9.64], [4.631, 8.974, 0.024], [0.364, 7.515, 2.076], [8.551, 7.523, 4.006], [5.617, 6.881, 1.668], [8.589, 4.318, 8.94], [10.005, 9.509, 9.952], [5.417, 3.727, 7.397], [8.182, 0.028, 4.058], [2.915, 6.338, 0.868], [8.138, 10.152, 7.274], [10.48, 1.474, 8.462], [4.573, 6.424, 9.544], [7.203, 1.784, 9.455], [6.08, 9.616, 2.533], [5.575, 5.95, 4.454], [10.625, 1.207, 5.574], [8.29, 8.535, 1.687], [2.696, 0.494, 5.257], [1.491, 3.818, 4.402], [6.565, 8.531, 5.188], [9.328, 2.522, 3.417]], "Sn": [[2.924, 8.001, 10.355], [9.088, 4.95, 7.136], [6.439, 8.528, 0.792], [9.232, 6.87, 2.182], [6.31, 10.057, 6.492], [2.553, 2.104, 4.025], [10.091, 0.639, 3.62], [4.821, 10.344, 9.225], [7.22, 6.585, 5.262], [1.492, 7.936, 3.703], [4.745, 5.319, 0.582]], "Zn": [[4.511, 7.113, 3.312], [5.683, 2.429, 10.522], [8.115, 3.075, 4.904], [0.081, 9.429, 1.09], [10.058, 3.113, 9.455], [10.557, 4.028, 3.479], [6.991, 3.004, 8.082], [4.222, 4.934, 8.181], [2.532, 4.721, 2.662], [6.071, 7.082, 8.478], [4.244, 2.251, 6.851], [3.0, 0.324, 1.028], [0.422, 2.231, 1.195], [1.089, 10.421, 5.813], [8.13, 9.243, 8.992], [10.131, 7.607, 9.557], [2.055, 5.402, 5.481], [5.162, 4.135, 4.027], [1.202, 5.472, 8.162], [7.935, 5.603, 10.202], [0.8, 2.462, 6.956], [0.14, 7.879, 6.719], [9.2, 0.985, 7.038]]}}, "run_times": ["r²SCAN response to a field in our DFT code, 4 runs (97 to 104 atoms): 28 to 37 s each on one H100."]}